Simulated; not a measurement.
{"formula": "Rb2BiNpSe4", "space_group": "P2/m", "property": "orbital make-up of the electronic states", "method": {"name": "r²SCAN+rVV10, with Löwdin's projections of the states", "program": "our DFT code", "known_error": "In our tests on 61 crystals, our DFT code and VASP agreed within 0.05 eV on a centre and 1 point on a share nine times in ten, but another choice of orbitals often changes a share by 10 to 60% of itself, and typically moves a centre by 0.1 eV, or by 0.3 for an early metal's d and 0.7 for a metal's p."}, "notes": ["Our DFT code projects the states on free atoms' orbitals, made orthogonal by Löwdin's method, and our own script averages over energy, so counts and shares are approximate.", "A shell's centre is the mean energy of the middle 80% of its filled states, over all its element's atoms, and its marks are the means around their 10% and 90% points. Its count includes its share of the bonds, so a formally empty shell has one too.", "Energies are from the valence-band top, and states are counted down to −12 eV, or −17 for Rb 4p, Bi 6s, Bi 6p, Np 6d and Se 4p. A shell may have gaps between its marks, so its centre is a mean and needn't be a level. Weight in a distant band can pull a mark far out, and the centre too.", "In reality the 5f states of Np are much changed by spin–orbit coupling and by correlation, which are left out, so their figures are only a rough guide.", "The shares of the highest filled and the lowest empty state are means over any states that are degenerate with them. Those within 0.3 eV can differ, since a flatter band nearby can outweigh that state.", "The rest of the states lies in shells that aren't named, such as most elements' outer s, or in no orbital, as between the atoms. Most metals' empty p shells aren't projected on, so their neighbours' counts and shares take in part of that weight.", "The d shell of Np is wide enough to take in part of the neighbours' states, so its weight in the filled states can be too high.", "These states are calculated without spin–orbit coupling, which would split Bi 6p, Rb 4p and Se 4p, and could mix or swap the make-up of the band edges.", "The remaining notes are on the crystal's structure and ground state.", "A partly filled 5f shell has several states in r²SCAN, and a calculation can end in one that is up to 0.1 eV per atom above the lowest, with another gap and another ranking of the magnetic orders.", "The ground state's moments on neptunium are the spins alone, without the orbital moments that spin–orbit coupling brings. The real moments on neptunium, and their order, may be quite different, or they may vanish.", "r²SCAN puts the filled 5f levels of neptunium too high and the empty ones too low, so the real gap may be much wider than r²SCAN's.", "The ground state's band edges weren't searched for again with spin–orbit coupling, so its gap with that may be too wide. The ground state's two gaps alone don't show whether spin–orbit coupling has inverted the bands.", "With spin–orbit coupling a gap in r²SCAN+rVV10 is usually too narrow, unless the bands are inverted, so it needn't be nearer the real one than the gap without.", "r²SCAN+rVV10 can choose the wrong magnetic order, or give one to a crystal that really has none."], "values": {"filled_shells": {"Rb 4p": {"electrons_per_atom": 6.0, "centre_eV": -11.55, "lower_mark_eV": -11.9, "upper_mark_eV": -11.3}, "Bi 6s": {"electrons_per_atom": 2.0, "centre_eV": -10.8, "lower_mark_eV": -13.8, "upper_mark_eV": -4.3}, "Bi 6p": {"electrons_per_atom": 2.2, "centre_eV": null, "lower_mark_eV": null, "upper_mark_eV": -3.0}, "Np 6d": {"electrons_per_atom": 1.9, "centre_eV": null, "lower_mark_eV": null, "upper_mark_eV": -1.9}, "Np 5f": {"electrons_per_atom": 4.2, "centre_eV": -0.28, "lower_mark_eV": -1.6, "upper_mark_eV": 0.0}, "Se 4p": {"electrons_per_atom": 4.8, "centre_eV": -2.51, "lower_mark_eV": -4.1, "upper_mark_eV": -1.6}}, "shares_within_0.3_eV_of_the_valence_band_top_percent": {"Np 5f": 89, "Se 4p": 8, "Np 6d": 1, "Bi 6p": 1, "the rest": 1}, "shares_within_0.3_eV_of_the_conduction_band_bottom_percent": {"Bi 6p": 56, "Se 4p": 18, "Np 5f": 3, "Np 6d": 2, "the rest": 21}, "shares_of_the_highest_filled_state_percent": {"Np 5f": 83, "Se 4p": 15, "Bi 6p": 1, "the rest": 1}, "shares_of_the_lowest_empty_state_percent": {"Bi 6p": 58, "Se 4p": 9, "Np 6d": 3, "the rest": 30}}, "structure": {"cell": {"a": 7.485, "b": 4.313, "c": 8.287, "beta": 107.48}, "sites": [["Rb", "1a", 0, 0, 0], ["Rb", "1e", 0.5, 0.5, 0], ["Bi", "1f", 0, 0.5, 0.5], ["Np", "1g", 0.5, 0, 0.5], ["Se", "2m", 0.2355, 0, 0.7049], ["Se", "2n", 0.2668, 0.5, 0.2977]], "relaxed_in": "r²SCAN+rVV10", "starting_structure": "a calculated one from the Alexandria database"}, "ground_state": {"method": "r²SCAN+rVV10", "program": "our DFT code", "energy_above_hull_meV_per_atom": 0, "magnetic_order": "antiferromagnetic"}, "notes_on_the_results": {"notes": ["Part of Bi 6p lies far down, among the s bands, which pull its lower mark down to −10.4 eV, and can pull its centre too, which comes out at −4.33 eV, so neither is given as a value.", "Part of Np 6d lies far down, among the s bands, which pull its lower mark down to −12.9 eV, and can pull its centre too, which comes out at −4.15 eV, so neither is given as a value.", "The highest energy at which Rb 4p holds most of the states is −11.15 eV, and the next band begins 0.10 eV above that."]}, "run_times": {"this_property": ["Our DFT code, r²SCAN+rVV10 single point with density of states (32 atoms, 3×3×3 k-mesh, 7×7×7 k-mesh for the density of states, spin-polarised): 25 min on 16 vCPUs (Intel Xeon)."]}}